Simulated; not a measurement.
{"series": "Permittivity and gap: a (100) superlattice of anatase TiO₂ and another oxide, with 3 and 1 planes of cations in turn, stress-free", "what_changes": "that oxide", "about": "These values are gathered from the members' own records, and the series may have further members that aren't given here. A pair of members is compared in the methods that have both. The methods disagree on it if two put it in opposite orders, each by more than any stated margin, and it's otherwise too close to tell if one is within that margin. Signs are counted likewise. A percentage is null where the mean size is within the margin. Agreement between methods doesn't show that they're right.", "quantities": [{"quantity": "1000 over the static permittivity normal to the layers", "methods_and_checks": ["DFT in VASP at 0 K, in small ordered cells, from structures that the learned potential PET-MAD proposed. Each functional has its own relaxations. A ferroelectric cell's permittivity is that of one frozen domain. So a dopant or strain that makes it more polar can lower it here, and yet raise it at room temperature, by bringing the Curie point nearer. No such permittivity has a check against measurements. Of the checks against measurements that bear on such cells, r²SCAN+rVV10 passed 1 and missed 2, as the members' records say. None was of a superlattice."], "members": [{"member": "GeO₂", "r²SCAN+rVV10": 31.3, "PBEsol": 29.1, "LDA": 32.5}, {"member": "HfO₂", "r²SCAN+rVV10": 11.8, "PBEsol": 10.7, "LDA": 14.1}, {"member": "SiO₂", "r²SCAN+rVV10": 32.7, "PBEsol": 31.0, "LDA": 34.0}, {"member": "SnO₂", "r²SCAN+rVV10": 18.1, "PBEsol": 15.8, "LDA": 20.6}, {"member": "ZrO₂", "r²SCAN+rVV10": 14.0, "PBEsol": 13.2, "LDA": 13.2}], "agreement": {"margin": 0.5, "all methods": {"on_each_member's_sign": {"agree": 5, "disagree": 0}, "on_each_pair's_order": {"agree": 9, "disagree": 1}}, "PBEsol against r²SCAN+rVV10": {"on_each_member's_sign": {"agree": 5, "disagree": 0}, "on_each_pair's_order": {"agree": 10, "disagree": 0}, "mean_difference": -1.62, "mean_absolute_difference_as_percent_of_the_mean_size": 7.5, "mean_absolute_difference_in_changes_between_members_as_percent_of_their_mean_size": 6.9}, "LDA against r²SCAN+rVV10": {"on_each_member's_sign": {"agree": 5, "disagree": 0}, "on_each_pair's_order": {"agree": 9, "disagree": 1}, "mean_difference": 1.3, "mean_absolute_difference_as_percent_of_the_mean_size": 7.5, "mean_absolute_difference_in_changes_between_members_as_percent_of_their_mean_size": 13.0}}}, {"quantity": "1000 over the mean static permittivity", "methods_and_checks": ["DFT in VASP at 0 K, in small ordered cells, from structures that the learned potential PET-MAD proposed. Each functional has its own relaxations. A ferroelectric cell's permittivity is that of one frozen domain. So a dopant or strain that makes it more polar can lower it here, and yet raise it at room temperature, by bringing the Curie point nearer. No such permittivity has a check against measurements. Of the checks against measurements that bear on such cells, r²SCAN+rVV10 passed 1 and missed 2, as the members' records say. None was of a superlattice."], "members": [{"member": "GeO₂", "r²SCAN+rVV10": 32.5, "PBEsol": 30.4, "LDA": 34.1}, {"member": "HfO₂", "r²SCAN+rVV10": 17.0, "PBEsol": 15.5, "LDA": 20.0}, {"member": "SiO₂", "r²SCAN+rVV10": 32.0, "PBEsol": 31.9, "LDA": 35.4}, {"member": "SnO₂", "r²SCAN+rVV10": 22.0, "PBEsol": 19.3, "LDA": 24.4}, {"member": "ZrO₂", "r²SCAN+rVV10": 18.7, "PBEsol": 17.5, "LDA": 19.5}], "agreement": {"margin": 0.5, "all methods": {"on_each_member's_sign": {"agree": 5, "disagree": 0}, "on_each_pair's_order": {"agree": 8, "disagree": 0, "too_close_to_tell": 2}}, "PBEsol against r²SCAN+rVV10": {"on_each_member's_sign": {"agree": 5, "disagree": 0}, "on_each_pair's_order": {"agree": 9, "disagree": 0, "too_close_to_tell": 1}, "mean_difference": -1.52, "mean_absolute_difference_as_percent_of_the_mean_size": 6.2, "mean_absolute_difference_in_changes_between_members_as_percent_of_their_mean_size": 13.8}, "LDA against r²SCAN+rVV10": {"on_each_member's_sign": {"agree": 5, "disagree": 0}, "on_each_pair's_order": {"agree": 8, "disagree": 0, "too_close_to_tell": 2}, "mean_difference": 2.24, "mean_absolute_difference_as_percent_of_the_mean_size": 9.2, "mean_absolute_difference_in_changes_between_members_as_percent_of_their_mean_size": 14.9}}}, {"quantity": "the permittivity between fields of ±1 MV/cm normal to the layers", "methods_and_checks": ["DFT in VASP at 0 K, in small ordered cells, from structures that the learned potential PET-MAD proposed. Each functional has its own relaxations. Of the checks against measurements that bear on such cells, r²SCAN+rVV10 passed none and missed 1, as the members' records say. None was of a superlattice."], "members": [{"member": "GeO₂", "r²SCAN+rVV10": 31.9, "PBEsol": 34.4, "LDA": 30.7}, {"member": "HfO₂", "r²SCAN+rVV10": 80.3, "PBEsol": 94.0, "LDA": 66.5}, {"member": "SiO₂", "r²SCAN+rVV10": 30.5, "PBEsol": 32.3, "LDA": 29.4}, {"member": "SnO₂", "r²SCAN+rVV10": 53.9, "PBEsol": 60.4, "LDA": 48.1}, {"member": "ZrO₂", "r²SCAN+rVV10": 89.1, "PBEsol": 102.0, "LDA": 71.4}], "agreement": {"margin": 2.1, "all methods": {"on_each_member's_sign": {"agree": 5, "disagree": 0}, "on_each_pair's_order": {"agree": 9, "disagree": 0, "too_close_to_tell": 1}}, "PBEsol against r²SCAN+rVV10": {"on_each_member's_sign": {"agree": 5, "disagree": 0}, "on_each_pair's_order": {"agree": 9, "disagree": 0, "too_close_to_tell": 1}, "mean_difference": 7.48, "mean_absolute_difference_as_percent_of_the_mean_size": 13.1, "mean_absolute_difference_in_changes_between_members_as_percent_of_their_mean_size": 20.7}, "LDA against r²SCAN+rVV10": {"on_each_member's_sign": {"agree": 5, "disagree": 0}, "on_each_pair's_order": {"agree": 9, "disagree": 0, "too_close_to_tell": 1}, "mean_difference": -7.92, "mean_absolute_difference_as_percent_of_the_mean_size": 13.9, "mean_absolute_difference_in_changes_between_members_as_percent_of_their_mean_size": 27.7}}}, {"quantity": "the gap, in eV", "methods_and_checks": ["DFT in VASP at 0 K, in small ordered cells, from structures that the learned potential PET-MAD proposed. Each functional has its own relaxations, but for the hybrids and any G₀W₀, which are on the r²SCAN+rVV10 structures. Of the checks against measurements that bear on such cells, HSE06 passed 1 and missed none, as the members' records say. None was of a superlattice."], "members": [{"member": "GeO₂", "r²SCAN+rVV10": 2.53, "PBEsol": 2.15, "LDA": 2.12, "HSE06": 3.75, "dielectric-dependent hybrid": 3.69}, {"member": "HfO₂", "r²SCAN+rVV10": 2.55, "PBEsol": 2.17, "LDA": 2.16, "HSE06": 3.7, "dielectric-dependent hybrid": 3.67}, {"member": "SiO₂", "r²SCAN+rVV10": 2.23, "PBEsol": 1.85, "LDA": 1.81, "HSE06": 3.41, "dielectric-dependent hybrid": 3.39}, {"member": "SnO₂", "r²SCAN+rVV10": 2.63, "PBEsol": 2.24, "LDA": 2.22, "HSE06": 3.79, "dielectric-dependent hybrid": 3.8}, {"member": "ZrO₂", "r²SCAN+rVV10": 2.61, "PBEsol": 2.25, "LDA": 2.19, "HSE06": 3.77, "dielectric-dependent hybrid": 3.72}], "agreement": {"margin": 0.02, "all methods": {"on_each_member's_sign": {"agree": 5, "disagree": 0}, "on_each_pair's_order": {"agree": 7, "disagree": 1, "too_close_to_tell": 2}}, "PBEsol against r²SCAN+rVV10": {"on_each_member's_sign": {"agree": 5, "disagree": 0}, "on_each_pair's_order": {"agree": 8, "disagree": 0, "too_close_to_tell": 2}, "mean_difference": -0.378, "mean_absolute_difference_as_percent_of_the_mean_size": 15.1, "mean_absolute_difference_in_changes_between_members_as_percent_of_their_mean_size": 6.8}, "LDA against r²SCAN+rVV10": {"on_each_member's_sign": {"agree": 5, "disagree": 0}, "on_each_pair's_order": {"agree": 8, "disagree": 0, "too_close_to_tell": 2}, "mean_difference": -0.41, "mean_absolute_difference_as_percent_of_the_mean_size": 16.3, "mean_absolute_difference_in_changes_between_members_as_percent_of_their_mean_size": 8.0}, "HSE06 against r²SCAN+rVV10": {"on_each_member's_sign": {"agree": 5, "disagree": 0}, "on_each_pair's_order": {"agree": 7, "disagree": 0, "too_close_to_tell": 3}, "mean_difference": 1.17, "mean_absolute_difference_as_percent_of_the_mean_size": 46.8, "mean_absolute_difference_in_changes_between_members_as_percent_of_their_mean_size": 18.2}, "dielectric-dependent hybrid against r²SCAN+rVV10": {"on_each_member's_sign": {"agree": 5, "disagree": 0}, "on_each_pair's_order": {"agree": 8, "disagree": 0, "too_close_to_tell": 2}, "mean_difference": 1.14, "mean_absolute_difference_as_percent_of_the_mean_size": 45.6, "mean_absolute_difference_in_changes_between_members_as_percent_of_their_mean_size": 18.2}}}]}